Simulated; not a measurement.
{"formula": "NaIn2PaSe4", "space_group": "P2/m", "property": "Bader charges", "method": {"name": "r²SCAN+rVV10, with Bader's analysis of the density", "program": "our DFT code", "known_error": "In our tests on over 100 crystals, our DFT code's and VASP's mean charges of an element differed by 0.01 e in the median, and by about 0.3 e at most, in perchlorates, where our DFT code's match a calculation with all the electrons."}, "notes": ["A Bader charge is not an oxidation state: in a salt it's usually smaller, and in an alloy it also counts how the atoms share the space.", "Our own script averages the atoms' charges, and gives any maximum of the density on a bond between two like atoms of a non-metal or metalloid to those atoms.", "The values leave out spin–orbit coupling.", "The remaining notes are on the crystal's structure and ground state.", "Few compounds of Pa have been made, so a missing competing phase is likelier than usual.", "The ground state's two gaps alone don't show whether spin–orbit coupling has inverted the bands.", "With spin–orbit coupling a gap in r²SCAN+rVV10 is usually too narrow, unless the bands are inverted, so it needn't be nearer the real one than the gap without."], "caution": "The crystal's structure or ground state is in some doubt; see the notes after the results.", "structure": {"cell": {"a": 7.081, "b": 4.188, "c": 7.895, "beta": 106.9}, "sites": [["Na", "1a", 0, 0, 0], ["In", "1f", 0, 0.5, 0.5], ["In", "1g", 0.5, 0, 0.5], ["Pa", "1e", 0.5, 0.5, 0], ["Se", "2m", 0.2794, 0, 0.7886], ["Se", "2n", 0.2689, 0.5, 0.2181]], "relaxed_in": "r²SCAN+rVV10", "starting_structure": "a calculated one from the Alexandria database"}, "values": {"mean_charges_e": {"Na": 0.85, "In": 0.66, "Pa": 2.1, "Se": -1.06}, "mean_basin_volumes_Å3": {"Na": 9.4, "In": 28.3, "Pa": 20.5, "Se": 34.4}}, "ground_state": {"method": "r²SCAN+rVV10", "program": "our DFT code", "energy_above_hull_meV_per_atom": 102, "magnetic_order": "none"}, "notes_on_the_results": {"notes": ["The remaining notes are on the crystal's structure and ground state.", "In r²SCAN+rVV10, a gap as narrow as this crystal's is often half the real one, or less."]}, "run_times": {"this_property": ["Our DFT code, r²SCAN+rVV10 single point with Bader charges (8 atoms, 168 k-points): 34 s on 4 vCPUs (Intel Xeon)."]}}